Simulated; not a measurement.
{"title": "F₂ breaking the C–C back bond of (*C)₂CF₂, on diamond(100)-(2×1), with one F on each dimer atom (after 1 F₂)", "sort": "cleavage of a back bond", "process": "chemical etching, by neutral molecules or atoms in a vacuum, with no ions, light or solvent", "equation": "(*C)₂CF₂ + F₂(g) → (*C)CF₃ + *CF", "notation": "A star marks an atom that is bound to the rest of the solid, a dot a dangling bond, and (g) one molecule or atom in the gas.", "surface": "diamond(100)-(2×1), with one F on each dimer atom. It was made from the H-ended face, with F in place of each H. The surface had already been through (*C)₂(*CF)CF + F₂(g) → (*C)₂CF₂ + *CF₂. Each earlier step gave the lowest such product that a search found, whatever its barrier.", "molecules": ["F₂, fluorine"], "series": [{"series": "A molecule breaks one of a surface atom's bonds (the proton's relay: none; the surface: diamond(100)-(2×1), with one F on each dimer atom; the site: 1; the bond: to *C (a back bond); the atom's end groups: F₂; the atom's bonds to the solid: 2; the earlier steps: 1 × F₂)", "what_changes": "the etchant", "here": "F₂"}, {"series": "A molecule breaks one of a surface atom's bonds (the etchant: F₂; the proton's relay: none; the atom's end groups: F₂; the atom's bonds to the solid: 2; the earlier steps: 1 × F₂; the kind of bond: one to the solid)", "what_changes": "the surface and its site, and where an atom has unlike bonds the one that breaks", "here": "diamond(100)-(2×1), with one F on each dimer atom; site 1; (*C)₂CF₂; bond to *C (a back bond)"}, {"series": "A molecule breaks one of a surface atom's bonds (the etchant: F₂; the proton's relay: none; the surface: diamond(100)-(2×1), with one F on each dimer atom; the site: 1; the atom's end groups at first: F; the kind of bond: one to the solid; the earlier steps' gas: F₂)", "what_changes": "the number of earlier steps on that atom, and where an atom has unlike bonds the one that breaks", "here": "1, (*C)₂CF₂, bond to *C (a back bond)"}], "method": {"slab": "The slab was cut from the bulk crystal, with 8 atomic layers and a back of H-ended dimers. The lowest 3 layers and their H are held. For this record DFT relaxed all but the 64 held atoms of the slab's 162 (C₁₂₈H₁₆F₁₈), in a periodic cell of 10.06 by 10.06 Å at 90° (1.01 nm²) that is 25 Å high.", "dft": "Plane-wave PAW DFT, with a cutoff of 570 eV (around which the plane waves fade out), a 2×2 mesh of k-points shifted from Γ by 0.5 and 0.5 of a step, Gaussian smearing of 0.01 eV and a dipole correction. Each gas is one molecule in a box, at the same cutoff. Structures were converged on r²SCAN+rVV10's own forces, to 0.03 eV/Å unless a doubt says otherwise, by our optimiser, in which a learned potential only chooses the next point. Each energy is then a single point with a search for lower electronic states, magnetic ones included. The values in HSE06-D3(BJ), rev-vdW-DF2, RPBE and ωB97M-V are such single points on r²SCAN+rVV10's structures, and not those methods' own minima or saddles. RPBE has no dispersion term, so can put a state that dispersion binds, as it does a large adsorbed molecule, far too high.", "search": "Paths were searched with the potential PET-MAD (PET-MAD-S 1.6, learned from r²SCAN without spin), with D3(BJ) added. From 2 choices of reacting atoms it relaxed 80 poses with the bonds half made, tried to climb from 0 of them to saddles, and drove the bonds from 26 other starts, and found 0 paths. One of the lowest paths was then tried in DFT. A path, or another reaction altogether, may exist. Beside those counts, a second search from 20 new starts, with another learned potential, offered DFT two further paths. Paths that begin after some other reaction were refused. Products with no other broken bond were also sought from every side of the bond. A further try sought open lines along which to lead the etchant to the bond, but none looked promising in PET-MAD, so DFT followed none.", "zero_point_terms": "They are harmonic, from the vibrations of 10 atoms at and around the reacting bonds, with all the others held. ", "warnings": "The optimiser's points go through the program's interface for dynamics, which can warn of a trajectory's energy whenever the search jumps to an unrelated structure. A real change of electronic state at a given structure shows against its single point, and is then listed as a doubt."}, "known_errors": ["Where 17 saddles from the same search were set against experiments, mostly for small molecules on silicon and metals, r²SCAN+rVV10's energy from the gas was off by 0.38 eV on average (70% of their mean size), and too low in 16. Against seven measured activation energies of eliminations from silanes, halodisilanes and germanes in the gas, r²SCAN+rVV10 with zero-point terms was off by 0.18 eV on average (8%), and missed our mark on the changes between like reactions (0.28 eV off, or about 100% of their mean size). On those molecules ωB97M-V (7%) and CCSD(T) (5%) met our marks. The highest step of one atom's removal didn't predict the measured activation energies of eight whole etches of Si and SiO₂, and missed our mark. Three of those, all by halogens or their atoms, had a stage for which no path to a stable product was found, and the other five were off by 0.8 eV on average (about 80%).", "In a random 44 steps with a whole barrier, a harder search from another seed moved that by a mean 0.04 eV (3%), and lowered no highest saddle by over 0.05 eV, but in two it found only a barrier 0.3 or 0.5 eV (5 or 48%) higher. Of eight with a partial or stray path, it lowered one by 1.05 eV (75% of those barriers' mean). Of 11 with no barrier, it gave a saddle in one. ", "Energies are electronic ones, extrapolated to no smearing, with no zero-point, thermal or entropy terms and no spin–orbit coupling. They hold for this slab and coverage, and the slab's size wasn't varied for this case.", "A surface that earlier steps prepared may not be in its lowest form. ", "An earlier step can leave the site far uphill, by up to 4 eV on diamond and SiC and about 1 eV on H-ended (110) faces of Si and Ge. The next step can relieve that strain, which may then be half or more of its reaction energy."], "doubts": ["In this step both of the molecule's halves form new bonds. A step in which one atom is taken and the rest escapes as a radical wasn't searched, and may be easier.", "Some of these results are doubtful; see the notes after them."], "reacting_bonds": {"mechanism_searched": "The reacting C atom gains F, and the C atom from which it parts gains F.", "where_the_product's_search_began": "directly", "bonds_to_form": ["C113–F163", "C102–F164"], "bonds_to_break": ["F163–F164", "C113–C102"]}, "outcome": "No path for this step was found, so the barrier is unknown. The search ended thus: “The search hadn't ended after 540 DFT calculations.” The product is the lowest that a separate search with the potential found, relaxed by DFT.", "values": [{"quantity": "barrier", "definition": "No path was found.", "eV": null}, {"quantity": "adsorption energy", "definition": "The energy of the adsorbed complex less that of the reactants apart. It's negative where the gas binds, before it reacts. Only places near the reacting sites were searched.", "eV": {"r²SCAN+rVV10": -0.13, "HSE06-D3(BJ)": -0.05, "rev-vdW-DF2": -0.08, "RPBE": 0.08, "ωB97M-V": -0.11}}, {"quantity": "reaction energy, with further reactions", "definition": "The energy of the surface after the step less that of the reactants apart. It's negative where the step releases energy. It isn't that of the equation as written, since other bonds have changed too (in the surface after the step, C113–F146 formed, and C98–C113 and C114–F146 parted).", "eV": {"r²SCAN+rVV10": -8.59, "HSE06-D3(BJ)": -8.57, "rev-vdW-DF2": -8.01, "RPBE": -9.02, "ωB97M-V": -8.12}}], "states": {"about": "All of these are r²SCAN+rVV10's, unless a key names another method. An atom's number is its place in the cell, and a bonded neighbour is any atom within about 1.3 times the sum of the covalent radii, which at a saddle can be a mere contact. Energies count from the surface before the step, with any arriving gas far away. Atoms' moments are Hirshfeld's. A slab's gap and edges are those of the whole thin slab at its k-points, surface states and underside included, so they aren't the material's own. Those points omit Γ, so they can overstate even the slab's gap, and serve only to compare states. Where a molecule has no bound empty level, its LUMO is a state of its box. The dipole is the whole cell's, and is positive where its positive end is on top.", "in_order": [{"state": "the surface before the step", "is": "a minimum", "lengths_Å": {"C113–C102": 1.61}, "bonded_neighbours_Å": {"C102": "C85 1.50, C117 1.54, C113 1.61, C86 1.63", "C113": "F145 1.34, F161 1.37, C98 1.57, C102 1.61"}, "bader_charges_e": {"C102": 0.01, "C113": 1.2}, "gap_eV": {"r²SCAN+rVV10": 4.04, "HSE06-D3(BJ)": 4.46}, "band_edges_from_the_vacuum_eV": {"r²SCAN+rVV10": {"highest_filled": -8.46, "lowest_empty": -4.42}, "HSE06-D3(BJ)": {"highest_filled": -9.24, "lowest_empty": -4.78}}, "dipole_e_Å": -2.32}, {"state": "the arriving gas", "is": "a molecule of F₂", "lengths_Å": {"F163–F164": 1.4}, "bonded_neighbours_Å": {"F163": "F164 1.40", "F164": "F163 1.40"}, "bader_charges_e": {"F163": 0.0, "F164": 0.0}, "homo_lumo_gap_eV": {"r²SCAN+rVV10": 4.73, "HSE06-D3(BJ)": 7.19}}, {"state": "the adsorbed complex", "is": "a minimum off the path, the lowest that was found with the gas whole, which may lie at another site", "energy_eV": -0.13, "lengths_Å": {"F163–F164": 1.4, "F164–F145": 2.81, "F163–F146": 2.87}, "bonded_neighbours_Å": {"F145": "C113 1.33", "F146": "C114 1.36", "F163": "F164 1.40", "F164": "F163 1.40"}, "bader_charges_e": {"F145": -0.65, "F146": -0.63, "F163": 0.0, "F164": 0.0, "sum over the atoms from the gas": 0.0}, "gap_eV": {"r²SCAN+rVV10": 3.19, "HSE06-D3(BJ)": 4.46}, "dipole_e_Å": -2.32}, {"state": "the surface after the step", "is": "a minimum", "energy_eV": -8.59, "lengths_Å": {"C113–F163": 1.32, "C102–F164": 1.38, "F163–F164": 3.92, "C113–C102": 4.66}, "bonded_neighbours_Å": {"C102": "F164 1.38, C86 1.52, C117 1.53, C85 1.57", "C113": "F145 1.32, F163 1.32, F161 1.32, F146 1.33", "F163": "C113 1.32", "F164": "C102 1.38"}, "bader_charges_e": {"C102": 0.54, "C113": 2.66, "F163": -0.66, "F164": -0.63, "sum over the atoms from the gas": -1.29}, "moments_muB": {"cell": 0.0, "C114": -0.64, "C98": 0.56}, "gap_eV": {"r²SCAN+rVV10": 2.51, "HSE06-D3(BJ)": 3.16}, "band_edges_from_the_vacuum_eV": {"r²SCAN+rVV10": {"highest_filled": -7.23, "lowest_empty": -4.72}, "HSE06-D3(BJ)": {"highest_filled": -7.88, "lowest_empty": -4.72}}, "dipole_e_Å": -2.29, "other_bonds_since_the_reactants": "C113–F146 formed, and C98–C113 and C114–F146 parted"}]}, "structures": {"about": "Positions in Å of the reacting groups and the atoms that hold them, with the vacuum along +z. The minima and saddles are r²SCAN+rVV10's. The slab is periodic in its plane, so two bonded atoms may be printed a cell apart.", "the surface before the step": "C85 8.77 7.52 11.38; C86 8.79 10.03 11.51; C98 6.26 8.91 12.33; C102 8.78 8.65 12.37; C113 7.49 8.87 13.30; C117 10.07 8.28 13.14; F145 8.11 9.81 14.01; F146 7.25 11.57 14.40; F161 6.86 8.28 14.37", "the surface after the step": "C85 8.74 7.62 11.40; C86 8.86 10.10 11.43; C98 6.14 8.77 12.20; C102 8.90 8.88 12.33; C113 8.07 9.84 16.81; C117 10.12 8.40 13.12; F145 7.45 10.08 17.95; F146 7.44 10.47 15.83; F161 8.06 8.54 16.57; F163 9.32 10.27 16.88; F164 8.02 9.27 13.33"}, "notes_on_the_results": {"doubts": ["By the surface after the step, C113–F146 formed, and C98–C113 and C114–F146 parted too. The equation doesn't show that, and the energies include it."]}, "run_times": ["r²SCAN+rVV10 relaxation, with the learned potential PET-MAD choosing the steps, 11 runs (160 to 164 atoms): 43 to 317 s each on 16 vCPUs (AMD EPYC, AMD EPYC 9755, AMD EPYC 9R45, Intel Xeon, Intel Xeon 6975P-C).", "r²SCAN+rVV10 single point, with a search for lower electronic states, 18 runs (160 to 164 atoms): 139 to 2,525 s each on 16 vCPUs (AMD EPYC, AMD EPYC 9755, Intel Xeon, Intel Xeon 6975P-C, Intel Xeon Platinum 8375C).", "search for the lowest product with the learned potential PET-MAD and D3(BJ), 2 runs (162 to 164 atoms): 485 to 497 s each on 16 vCPUs (AMD EPYC, Intel Xeon).", "r²SCAN+rVV10 relaxation of a molecule in the DFT code, with the learned potential PET-MAD choosing the steps (2 atoms): 16 s on 8 vCPUs (AMD EPYC).", "r²SCAN+rVV10 single point of a molecule in the DFT code, with a search for lower electronic states (2 atoms): 18 s on 8 vCPUs (AMD EPYC).", "relaxations with the learned potential PET-MAD and D3(BJ) (162 atoms): 347 s on 8 vCPUs (AMD EPYC).", "search for the step's paths with the learned potential PET-MAD and D3(BJ), 2 runs (164 atoms): 3,201 to 5,368 s each on 16 vCPUs (AMD EPYC, Intel Xeon).", "starts for a second search with the learned potential PET-MAD and D3(BJ), 2 runs (164 atoms): 292 to 581 s each on 8 vCPUs (AMD EPYC, Intel Xeon).", "searches for saddles and their ends with a learned potential, and not DFT, 2 runs (164 atoms): 238 to 306 s each on one shared H100.", "single points on a second search's paths with the learned potential PET-MAD and D3(BJ) (164 atoms): 66 s on 4 vCPUs (Intel Xeon).", "r²SCAN+rVV10 search for saddles and their ends in the DFT code, with the learned potential PET-MAD choosing the steps, 3 runs (164 atoms): 5,454 to 29,139 s each on 16 vCPUs (AMD EPYC, AMD EPYC 9755, Intel Xeon 6975P-C).", "rev-vdW-DF2 single point of a molecule in the DFT code, with a search for lower electronic states (2 atoms): 8 s on 8 vCPUs (AMD EPYC).", "RPBE single point of a molecule in the DFT code, with a search for lower electronic states (2 atoms): 5 s on 8 vCPUs (AMD EPYC).", "HSE06-D3(BJ) single point of a molecule in the DFT code, with a search for lower electronic states (2 atoms): 14 s on 8 vCPUs (AMD EPYC).", "ωB97M-V single point of a molecule in the DFT code, with a search for lower electronic states (2 atoms): 33 s on 8 vCPUs (AMD EPYC).", "rev-vdW-DF2 single point, with a search for lower electronic states, 3 runs (162 to 164 atoms): 117 to 425 s each on 16 vCPUs (AMD EPYC, Intel Xeon, Intel Xeon 6975P-C).", "RPBE single point, with a search for lower electronic states, 3 runs (162 to 164 atoms): 90 to 185 s each on 16 vCPUs (AMD EPYC 9755, Intel Xeon, Intel Xeon 6975P-C).", "HSE06-D3(BJ) single point, with a search for lower electronic states, 3 runs (162 to 164 atoms): 21 to 23 s each on one H100.", "ωB97M-V single point, with a search for lower electronic states, 3 runs (162 to 164 atoms): 55 to 58 s each on one H100.", "r²SCAN+rVV10 force constants by finite differences in the DFT code, 7 runs (162 to 164 atoms): 750 to 5,378 s each on 16 vCPUs (AMD EPYC 9755, Intel Xeon, Intel Xeon 6975P-C, Intel Xeon Platinum 8375C).", "r²SCAN+rVV10 force constants by finite differences in the DFT code (2 atoms): 20 s on 8 vCPUs (AMD EPYC).", "rev-vdW-DF2 single points on 3 structures in the DFT code, with a search for lower electronic states (164 atoms): 1,415 s on 16 vCPUs (Intel Xeon 6975P-C).", "RPBE single points on 3 structures in the DFT code, with a search for lower electronic states (164 atoms): 2,346 s on 16 vCPUs (AMD EPYC 9755).", "HSE06-D3(BJ) single points on 3 structures in the DFT code, with a search for lower electronic states (164 atoms): 151 s on one H100.", "search for open lines to the bond with the learned potential PET-MAD and D3(BJ) (164 atoms): 2,607 s on 16 vCPUs (AMD EPYC 9755).", "search for an intact product with the learned potential PET-MAD and D3(BJ) (164 atoms): 1,360 s on 16 vCPUs (AMD EPYC 9755)."]}